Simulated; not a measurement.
{"series": "Fe on Sc's site in different crystals", "what_changes": "the host, in order of its band gap", "about": "These values are gathered from the members' own records, and the series may have further members that aren't given here. A pair of members is compared in the methods that have both. The methods disagree on it if two put it in opposite orders, each by more than any stated margin, and it's otherwise too close to tell if one is within that margin. Signs are counted likewise. A percentage is null where the mean size is within the margin. Agreement between methods doesn't show that they're right.", "quantities": [{"quantity": "the donor level, at which it stops being positive, in eV below the conduction-band bottom", "methods_and_checks": ["Each member is one guest atom in a supercell at one k-point, corrected for the cell's size, and usually by a larger cell in r²SCAN, which in narrow gaps has four. With VASP its structures were searched for in PBEsol and relaxed in r²SCAN, with rVV10 where that is named. The hybrids HSE06 and DD-RSH-CAM, in our DFT code, start mainly from those and from each other's, and r²SCAN's levels are set against HSE06's band edges, so the three aren't independent. Spin–orbit coupling is left out. Where an element has several sites, members may be on different ones. A value that isn't settled is left out, and the members' own records have further doubts. On 104 measured levels r²SCAN was 14% of the gap off on average, which passed our mark. It missed on 3d metals on a site and in Ge. On 105 measured levels HSE06 was 13% of the gap off on average, which passed our mark. It missed on 3d metals on a site, on interstitials and in Ge. On 98 measured levels DD-RSH-CAM was 16% of the gap off on average, which passed our mark. It missed on 3d metals on a site, on interstitials, in Ge, on single acceptors, on interstitial hydrogen and on 3d metals. The tests of the method as it's run here weren't blind: the calculation, and our rules for which values count, were refined after results on those cases had been seen, though nothing was fitted to them. In earlier blind tests against measurement, all three passed our mark on hydrogen and missed it on single donors, and r²SCAN passed it on 3d metals and missed it on single acceptors. A level in the gap is never negative, so the tally of signs says nothing here."], "members": [{"member": "Sc2O3 (Ia-3)", "note": "It isn't settled in DD-RSH-CAM. It has no larger supercell.", "r²SCAN": 4.27, "HSE06": 4.78}, {"member": "ScAl7N8 (Cm)", "r²SCAN": 4.16, "HSE06": 4.67, "DD-RSH-CAM": 5.22}], "agreement": {"margin": 0.05, "all methods": {"on_each_member's_sign": {"agree": 2, "disagree": 0}, "on_each_pair's_order": {"agree": 1, "disagree": 0}}, "HSE06 against r²SCAN": {"on_each_member's_sign": {"agree": 2, "disagree": 0}, "on_each_pair's_order": {"agree": 1, "disagree": 0}, "mean_difference": 0.51, "mean_absolute_difference_as_percent_of_the_mean_size": 12.1, "mean_absolute_difference_in_changes_between_members_as_percent_of_their_mean_size": 0.0}}}, {"quantity": "the acceptor level, at which it turns negative, in eV above the valence-band top", "methods_and_checks": ["Each member is one guest atom in a supercell at one k-point, corrected for the cell's size, and usually by a larger cell in r²SCAN, which in narrow gaps has four. With VASP its structures were searched for in PBEsol and relaxed in r²SCAN, with rVV10 where that is named. The hybrids HSE06 and DD-RSH-CAM, in our DFT code, start mainly from those and from each other's, and r²SCAN's levels are set against HSE06's band edges, so the three aren't independent. Spin–orbit coupling is left out. Where an element has several sites, members may be on different ones. A value that isn't settled is left out, and the members' own records have further doubts. On 104 measured levels r²SCAN was 14% of the gap off on average, which passed our mark. It missed on 3d metals on a site and in Ge. On 105 measured levels HSE06 was 13% of the gap off on average, which passed our mark. It missed on 3d metals on a site, on interstitials and in Ge. On 98 measured levels DD-RSH-CAM was 16% of the gap off on average, which passed our mark. It missed on 3d metals on a site, on interstitials, in Ge, on single acceptors, on interstitial hydrogen and on 3d metals. The tests of the method as it's run here weren't blind: the calculation, and our rules for which values count, were refined after results on those cases had been seen, though nothing was fitted to them. In earlier blind tests against measurement, all three passed our mark on hydrogen and missed it on single donors, and r²SCAN passed it on 3d metals and missed it on single acceptors. A level in the gap is never negative, so the tally of signs says nothing here."], "members": [{"member": "Sc2O3 (Ia-3)", "note": "It isn't settled in DD-RSH-CAM. It has no larger supercell.", "r²SCAN": 3.64, "HSE06": 3.44}, {"member": "ScAl7N8 (Cm)", "r²SCAN": 3.92, "HSE06": 3.57, "DD-RSH-CAM": 4.39}], "agreement": {"margin": 0.05, "all methods": {"on_each_member's_sign": {"agree": 2, "disagree": 0}, "on_each_pair's_order": {"agree": 1, "disagree": 0}}, "HSE06 against r²SCAN": {"on_each_member's_sign": {"agree": 2, "disagree": 0}, "on_each_pair's_order": {"agree": 1, "disagree": 0}, "mean_difference": -0.275, "mean_absolute_difference_as_percent_of_the_mean_size": 7.3, "mean_absolute_difference_in_changes_between_members_as_percent_of_their_mean_size": 53.6}}}, {"quantity": "formation energy from the elements at 0 K, with the Fermi level in mid-gap, in eV", "methods_and_checks": ["The guest comes from its element at 0 K, and any atom that it replaces returns to its own, so no compound limits their chemical potentials. The Fermi level is in the middle of HSE06's gap, and each method has its own lowest charge there. The elements have r²SCAN's structures and magnetic orders in each method, but for weak moments and moves worth under 0.05 eV, and any change that r²SCAN found in a larger supercell is added in each. Unless it's noted otherwise, the r²SCAN and rev-vdW-DF2 values are VASP's, shifted by our DFT code's difference from it on single points in r²SCAN. The HSE06 value comes from the same code and supercells as its levels, with no dispersion forces. The rev-vdW-DF2 value comes from single points in VASP on r²SCAN's structures and spins, at each charge within 0.5 eV of the lowest in r²SCAN. HSE06's and rev-vdW-DF2's formation energies haven't been checked against measurements."], "members": [{"member": "Sc2O3 (Ia-3)", "note": "HSE06's value rests on elemental Fe and Sc, and a hybrid is poorly suited to a magnetic metal. It has no larger supercell.", "r²SCAN": 5.83, "HSE06": 5.27, "rev-vdW-DF2": 6.32}, {"member": "ScAl7N8 (Cm)", "note": "HSE06's value rests on elemental Fe and Sc, and a hybrid is poorly suited to a magnetic metal.", "r²SCAN": 3.32, "HSE06": 2.87, "rev-vdW-DF2": 3.7}], "agreement": {"margin": 0.1, "all methods": {"on_each_member's_sign": {"agree": 2, "disagree": 0}, "on_each_pair's_order": {"agree": 1, "disagree": 0}}, "HSE06 against r²SCAN": {"on_each_member's_sign": {"agree": 2, "disagree": 0}, "on_each_pair's_order": {"agree": 1, "disagree": 0}, "mean_difference": -0.505, "mean_absolute_difference_as_percent_of_the_mean_size": 11.0, "mean_absolute_difference_in_changes_between_members_as_percent_of_their_mean_size": 4.4}, "rev-vdW-DF2 against r²SCAN": {"on_each_member's_sign": {"agree": 2, "disagree": 0}, "on_each_pair's_order": {"agree": 1, "disagree": 0}, "mean_difference": 0.435, "mean_absolute_difference_as_percent_of_the_mean_size": 9.5, "mean_absolute_difference_in_changes_between_members_as_percent_of_their_mean_size": 4.4}}}]}